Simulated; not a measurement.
{"formula": "TiW7", "space_group": "Im-3m", "property": "dilute substitutional solute", "of": {"solute": "Cu"}, "method": {"name": "r²SCAN supercell, relaxed in a fixed cell and corrected for its strain", "program": "dft", "known_error": "In pure non-magnetic metals, plain r²SCAN missed 22 measured heats of solution by 0.13 eV on average and up to 0.5, 32 changes of volume by 0.6 Å³ and up to 3.8, with transition metals' the worst, and 18 bindings with a vacancy by 0.07 eV and up to 0.2, and all three heats at saturation were 0.3 to 0.7 eV too high; no compound was checked."}, "notes": ["One atom of Cu took the place of one of W or Ti in a supercell of 64 atoms that repeats every 11.0 Å, and the atoms were relaxed in the fixed cell. Each of three unlike sites was calculated.", "No site between the atoms was calculated. Each relaxation kept its starting symmetry, so a lower form with less would have been missed. Zero-point motion and the entropy of vibrations are left out.", "An element's sites are numbered in the order in which the structure lists them.", "The values leave out spin–orbit coupling."], "values": {"replaces": "W", "site": ["W", "8c", 0.25, 0.25, 0.25], "heat_of_solution_from_its_element_eV": 1.65, "chemical_potential_of_the_replaced_atom_for_that_heat_from_its_element_eV": -0.02, "heat_of_solution_at_saturation_eV": 1.67, "change_of_volume_Å3_per_solute_atom": -2.4, "strongest_binding_with_a_neighbouring_vacancy_that_is_not_rare_at_that_chemical_potential_eV": 0.24, "that_vacancy_is_of": "W"}, "structure": {"cell": {"a": 6.325}, "sites": [["Ti", "2a", 0, 0, 0], ["W", "6b", 0, 0.5, 0.5], ["W", "8c", 0.25, 0.25, 0.25]], "relaxed_in": "r²SCAN", "starting_structure": "an ordered model of a disordered alloy, made by putting other elements into a structure from the Materials Project or the Crystallography Open Database and relaxing it with the learned potential PET-OMat"}, "ground_state": {"method": "r²SCAN", "program": "dft", "energy_above_hull_meV_per_atom": 7, "magnetic_order": "none"}, "notes_on_the_results": {"notes": ["Its heat of solution on W2 is 1.65 eV, counted from fcc Cu (space group Fm-3m). That is for the growth of the host that favours the solute most, with a chemical potential, counted from the element at 0 K, of −0.02 eV for W, in equilibrium with solid TiW₅ (structure by analogy). It would be 2.10 eV on W1 and 2.16 eV on Ti, in the growth that favours each. At saturation the heat on W2 is 1.67 eV, with chemical potentials, counted from the elements at 0 K, of −0.03 eV for Cu and −0.02 eV for W, in equilibrium with solid TiW₈ from OQMD and solid TiCu₄ from the Materials Project. That heat depends on how stable solid TiW₈ really is, for which only a predicted structure was used. The higher that is, the less dissolves.", "Relaxing moves the nearest atoms: 2 Ti by 0.01 Å inwards on average; 12 W by 0.01 Å inwards on average. By the cell's stress and the host's bulk modulus, each atom of Cu would shrink the crystal by 2.4 Å³, or 15% of a mean atom's volume. The Cu has next to no moment.", "Its binding energy with a vacancy of W2 at 3.16 Å is 0.24 eV, so they attract. There the Cu, which is on W2, moves 0.02 Å away from the empty site. With other neighbours it is 0.66 eV for Ti at 2.74 Å and 0.63 eV for W1 at 2.74 Å. Each is counted from the solute and the vacancy in cells of their own, with every cell corrected for its strain. A lone vacancy takes 3.94 eV on W2, 4.41 eV on Ti and 4.62 eV on W1, in the growth for which the heat of solution is given. A kind that takes over 0.3 eV more than the cheapest is rare, and its binding doesn't count.", "The remaining notes are on the crystal's structure and ground state.", "The crystal lies 7 meV per atom above another structure of this formula, one from OQMD in space group P4/mmm."]}, "run_times": {"this_property": ["Choice of a supercell: 2 s on 16 vCPUs (AMD EPYC).", "r²SCAN single point, 3 runs (8 atoms, 12×12×12 k-mesh): 10 to 13 s each on 4 vCPUs (AMD EPYC), summing to 36 s.", "r²SCAN single point, 21 runs: from 30 s (63 atoms, 3×3×3 k-mesh, spin-polarised) to 8.6 min (63 atoms, 6×6×6 k-mesh) on 16 vCPUs (AMD EPYC), summing to 48 min.", "r²SCAN relaxation in a fixed cell, 18 runs (3×3×3 k-mesh): from 21 s (64 atoms, 4 steps) to 2.9 min (63 atoms, 7 steps) on 16 vCPUs (AMD EPYC), summing to 18 min.", "Together these used 18 vCPU-hours.", "Its runs, timed or not, include those on the perfect crystal, but not any shared ones behind its elements' energies and its competing phases."]}}